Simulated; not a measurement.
{"formula": "Li4Sc3TaS8", "space_group": "R-3m", "property": "relaxed structure and formation energy", "method": {"name": "r²SCAN", "program": "dft", "known_error": "On compounds other than oxides and halides in our tests, it missed measured formation enthalpies by 0.06 eV per atom and volumes by 1.6% on average. Its competing phases and elements may have used any of our builds. Put on one zero, their energies agreed within 0.13 meV per atom in nine of ten, but about one magnetic run in fifty ended in another state."}, "notes": ["A learned potential took the relaxation's first steps, and DFT finished it. No distortion of lower symmetry was looked for, except any that an order of spins or orbitals brings, so the crystal may be unstable against one.", "The values with spin–orbit coupling rest on a further run, with no atom moved and the spins started along c. All the others leave it out.", "The hull is built from a list of measured and predicted phases of these elements, in the same method. Most of those were relaxed by a learned potential and then loosely by DFT, which in a few left the potential's cell as it was.", "In our tests the cohesive energies of 22 transition metals missed by 0.4 eV per atom on average, and a compound carries its elements' errors in proportion.", "The states at the Fermi level are averaged over about 0.1 eV.", "A label such as Li1 counts that element's sites, in the structure's order.", "Our list of phases has no other structure of this formula, so none was compared.", "The magnetic orders were compared without spin–orbit coupling, which is strong on Ta, and can change which is lowest.", "r²SCAN can give a metal moments that are too large, or that the real one lacks, and can choose the wrong order."], "structure": {"cell": {"a": 7.264, "c": 18.331}, "sites": [["Li", "3a", 0, 0, 0], ["Li", "9e", 0.5, 0, 0], ["Sc", "9d", 0.5, 0, 0.5], ["Ta", "3b", 0, 0, 0.5], ["S", "6c", 0, 0, 0.2475], ["S", "18h", 0.1631, 0.8369, 0.5804]], "relaxed_in": "r²SCAN", "before_relaxation": {"source": "a calculated one from the Alexandria database", "space_group": "R-3m", "cell": {"a": 7.249, "c": 18.391}, "sites": [["Li", "3a", 0, 0, 0], ["Li", "9e", 0.5, 0, 0], ["Sc", "9d", 0.5, 0, 0.5], ["Ta", "3b", 0, 0, 0.5], ["S", "6c", 0, 0, 0.2482], ["S", "18h", 0.1625, 0.8375, 0.5808]]}}, "values": {"formation_energy_eV_per_atom": -1.795, "energy_above_hull_meV_per_atom": 84, "cohesive_energy_eV_per_atom": 4.92, "band_gap_eV": 0.0, "states_at_fermi_level_per_eV_per_atom": 0.27, "unenhanced_sommerfeld_coefficient_mJ_per_K2_per_mol_of_atoms": 0.64, "density_g_per_cm3": 3.57, "volume_Å3_per_atom": 17.45, "magnetic_order": "antiferromagnetic", "kind_of_order_is_decided_in_this_method": true, "net_moment_μB_per_formula_unit": 0.0, "formation_energy_with_spin_orbit_eV_per_atom": -1.795, "band_gap_with_spin_orbit_eV": 0.0, "states_at_fermi_level_with_spin_orbit_per_eV_per_atom": 0.27, "dimensions_of_bonding": 3, "is_polar": false, "nearest_neighbours_Å": {"Ta–S": 2.53, "Sc–S": 2.57, "Li–S": 2.61}, "neighbours": {"Li1": "6 S at 2.66 Å [LiS₆ octahedron]", "Li2": "6 S (4 at 2.61 and 2 at 2.62 Å) [LiS₆ octahedron, angles 86 to 94°]", "Sc": "6 S (2 at 2.57 and 4 at 2.58 Å) [ScS₆ octahedron]", "Ta": "6 S at 2.53 Å [TaS₆ octahedron]", "S1": "3 Sc at 2.57 Å and 3 Li at 2.62 Å", "S2": "1 Ta at 2.53 Å, 2 Sc at 2.58 Å and 3 Li (2 at 2.61 and 1 at 2.66 Å)"}, "shortest_distances_of_other_pairs_Å": {"Li–Li": 3.63, "Sc–Sc": 3.63, "Sc–Ta": 3.63, "Li–Sc": 3.71, "Li–Ta": 3.71}, "lowest_mixture_of_other_formulas": [{"formula": "LiScS2", "space_group": "R-3m", "share_of_atoms": 0.75, "formation_energy_eV_per_atom": -2.023, "structure_is_from": "the Materials Project"}, {"formula": "LiTaS2", "space_group": "P6_3/mmc", "share_of_atoms": 0.25, "formation_energy_eV_per_atom": -1.447, "structure_is_from": "the Materials Project"}], "energy_above_that_mixture_meV_per_atom": 84}, "notes_on_the_results": {"notes": ["Through its 6 S, Li1 shares edges with 6 Li and 6 Sc, and corners with 6 Ta. Through its 6 S, Li2 shares edges with 6 Li, 4 Sc and 2 Ta, and corners with 6 Sc. Through its 6 S, Sc shares edges with 6 Li, 4 Sc and 2 Ta, and corners with 6 Li. Through its 6 S, Ta shares edges with 6 Li and 6 Sc, and corners with 6 Li.", "The formation energy is relative to bcc Li, hcp Sc (ferromagnetic in r²SCAN, unlike the real metal; the moments lower that metal by about 40 meV per Sc atom), bcc Ta and orthorhombic S₈.", "Its Fermi level lies about 0.6 eV above a gap of about 1.3 eV, with 4 electrons between them for every 32 atoms."]}, "run_times": {"relaxation_and_ground_state": ["The learned potential PET-MAD, first guess at the structure, which DFT may not use (16 atoms): 14 s on 4 vCPUs (Intel Xeon).", "r²SCAN single point, 7 runs (16 atoms): from 8 s (5×5×5 k-mesh, light settings) to 26 s (50 k-points, spin-polarised) on 4 vCPUs (Intel Xeon), summing to 1.8 min.", "r²SCAN single point, 8 runs (spin-polarised): from 23 s (32 atoms, 64 k-points, light settings) to 5.2 min (32 atoms, 512 k-points) on 16 vCPUs (Intel Xeon), summing to 10 min.", "r²SCAN relaxation, 2 runs (spin-polarised): 15 s (16 atoms, 5×5×5 k-mesh, 5 steps) and 80 s (32 atoms, 72 k-points, 4 steps) on 16 vCPUs (Intel Xeon).", "r²SCAN single point (32 atoms, 500 k-points, spin-polarised): 4.1 min on 32 vCPUs (Intel Xeon).", "r²SCAN single point with band energies (32 atoms, 512 k-points, bands at 149 k-points, spin-polarised): 4.9 min on 16 vCPUs (Intel Xeon).", "r²SCAN single point with density of states (32 atoms, 32 k-points, 256-point k-mesh for the density of states, spin-polarised): 78 s on 16 vCPUs (Intel Xeon).", "r²SCAN+SOC single point with density of states (32 atoms, 32 k-points, 256-point k-mesh for the density of states): 3.4 min on 16 vCPUs (Intel Xeon).", "Together these used 8.0 vCPU-hours."]}}